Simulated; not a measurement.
{"series": "Substitutional Au at the 90° Shockley partial (double period) in diamond-cubic elements", "what_changes": "the host", "about": "These values are gathered from the members' own records, and the series may have further members that aren't given here. A pair of members is compared in the methods that have both. The methods disagree on it if two put it in opposite orders, each by more than any stated margin, and it's otherwise too close to tell if one is within that margin. Signs are counted likewise. A percentage is null where the mean size is within the margin. Agreement between methods doesn't show that they're right.", "quantities": [{"quantity": "the binding energy at the best place found, with the Fermi level at mid-gap unless a note says otherwise, in eV (positive for attraction)", "methods_and_checks": ["Plane-wave PAW DFT, on periodic arrays of dislocations 1 to 4 nm apart. r²SCAN relaxed the structures, and the other methods are single points. This kind of calculation missed its small check against measurements. In Si, r²SCAN binds neutral O 44% and neutral B 90% more strongly than measured, and neutral Au 53% more weakly, though measurements average over sites. A weaker check of sites, mostly against images of nitride alloys, passed with 9 of 10: in eight cases in GaN, AlN and diamond (four from one experiment) r²SCAN puts the solute on the observed side of the core, as its size alone would, and in GaN it picks the dislocation that gathers more Al, but not the one that gathers more Mg. Binding energies in other hosts, and the charge levels, are unchecked."], "members": [{"member": "Si", "note": "Its charge is −1 at the core and 0 in the perfect crystal. Its record lists doubts.", "r²SCAN": 1.35, "HSE06": 1.46, "dielectric-dependent r²SCAN hybrid": 1.39}, {"member": "Ge", "note": "Its charge is −1 at the core and −1 in the perfect crystal. Its record lists doubts.", "r²SCAN": 1.29, "HSE06": 1.42, "dielectric-dependent r²SCAN hybrid": 1.35}], "agreement": {"margin": 0.03, "all methods": {"on_each_member's_sign": {"agree": 2, "disagree": 0}, "on_each_pair's_order": {"agree": 1, "disagree": 0}}, "HSE06 against r²SCAN": {"on_each_member's_sign": {"agree": 2, "disagree": 0}, "on_each_pair's_order": {"agree": 1, "disagree": 0}, "mean_difference": 0.12, "mean_absolute_difference_as_percent_of_the_mean_size": 9.1, "mean_absolute_difference_in_changes_between_members_as_percent_of_their_mean_size": 33.3}, "dielectric-dependent r²SCAN hybrid against r²SCAN": {"on_each_member's_sign": {"agree": 2, "disagree": 0}, "on_each_pair's_order": {"agree": 1, "disagree": 0}, "mean_difference": 0.05, "mean_absolute_difference_as_percent_of_the_mean_size": 3.8, "mean_absolute_difference_in_changes_between_members_as_percent_of_their_mean_size": 33.3}}}]}